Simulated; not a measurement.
{"formula": "Y8PtAs3Se4", "space_group": "R-3m", "property": "electric field gradients and quadrupole couplings", "method": {"name": "r²SCAN", "program": "dft", "known_error": "In our tests on 74 crystals, none a known magnet or with a U, 83 quadrupole couplings lay typically 10% from the measured ones, but small ones can be far off, and in four salts with nearly degenerate d orbitals Fe's Mössbauer splittings were mostly 1.6 to 3 times too large."}, "notes": ["The gradients are for atoms at rest. Vzz is the tensor's principal value of largest size. A coupling is the size of eQVzz/h, for the isotope's tabulated quadrupole moment Q (Stone, IAEA, INDC(NDS)-0833, 2021). A site's number counts its element's sites in the structure's order.", "Spin–orbit coupling is left out, which can move the gradients at and beside Pt. In our tests it moved some heavy elements' by next to nothing, and Bi's in Bi₂Se₃ by over half.", "The gradients are those of the magnetic state, whose order, uneven filling of the orbitals or slight distortion can give a site a gradient or an asymmetry that the structure's symmetry forbids. Where it makes a site's atoms differ, the largest is given. An NQR line leaves out the hyperfine field of that order, which would split it."], "caution": "Some of these results are doubtful; see the notes after them.", "structure": {"cell": {"a": 8.18, "c": 20.275}, "sites": [["Y", "6c", 0, 0, 0.2544], ["Y", "18h", 0.1638, 0.8362, 0.079], ["Pt", "3a", 0, 0, 0], ["As", "9e", 0.5, 0, 0], ["Se", "3b", 0, 0, 0.5], ["Se", "9d", 0.5, 0, 0.5]], "relaxed_in": "r²SCAN", "starting_structure": "a calculated one from the Alexandria database"}, "values": {"sites": {"Y1": {"Vzz_1e21_V_per_m2": 0.42, "asymmetry": 0.0}, "Y2": {"Vzz_1e21_V_per_m2": -0.91, "asymmetry": 0.16}, "Pt": {"Vzz_1e21_V_per_m2": null}, "As": {"Vzz_1e21_V_per_m2": 1.26, "asymmetry": 0.05, "Vzz_axis": "along c", "isotope": "75As", "quadrupole_coupling_size_MHz": 9.48, "highest_NQR_line_MHz": 4.74}, "Se1": {"Vzz_1e21_V_per_m2": -1.26, "asymmetry": 0.0}, "Se2": {"Vzz_1e21_V_per_m2": -2.7, "asymmetry": 0.56}}}, "ground_state": {"method": "r²SCAN", "program": "dft", "energy_above_hull_meV_per_atom": 31, "magnetic_order": "ferromagnetic", "kind_of_order_is_decided_in_this_method": false}, "notes_on_the_results": {"notes": ["In 10²¹ V/m², Vzz comes out as −15.4 (asymmetry 0.00) at Pt. That isn't given as a value, since it's what is left of large parts that cancel, on which our codes have disagreed.", "At As, a coarser mesh of k-points changes the gradient by 6%.", "Among the atoms of As, Vzz lies along 3 different directions.", "By Löwdin's projections, As's p orbital along the axis of Vzz holds 1.37 electrons, and the two across it 1.36 each on average. These counts move charge from anions to cations, so they compare only between sites with like neighbours, and to about 0.03 electron. In our tests an imbalance of under 0.2 electron followed the gradient poorly.", "At Y1, Y2, Se1 and Se2, a coarser mesh of k-points may change the gradient by up to a quarter, or by 0.04 × 10²¹ V/m² where it is small.", "The remaining notes are on the crystal's structure and ground state.", "The magnetic order is undecided, since the lowest states are too close to rank with confidence. DFT often gives a metal weak moments that the real one lacks, so this one's may not be real."]}, "run_times": {"this_property": ["r²SCAN single point with electric field gradients, 2 runs (16 atoms, spin-polarised): 42 s (8×8×8 k-mesh) and 59 s (6×6×6 k-mesh) on 16 vCPUs.", "r²SCAN single point (16 atoms, 8×8×8 k-mesh, spin-polarised): 49 s on 16 vCPUs (AMD EPYC).", "Together these used 40 vCPU-minutes."]}}